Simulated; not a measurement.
{"step": "Si• + H₂ → Si–H + H", "site": "a dangling bond on Si, backed by one Ge, one O and one Si", "place": "0.4 Å into the Si₀.₅Ge₀.₅ from interface 4, the lower (001) face of Si₀.₅Ge₀.₅ under SiO₂", "stack": "HfO₂/SiO₂ on Si₀.₅Ge₀.₅(001)", "series": ["a molecule that passivates one dangling bond and frees an H atom (at H114, a dangling bond on Si, backed by one Ge, one O and one Si) in a stack of HfO₂/SiO₂ on Si₀.₅Ge₀.₅(001), by the molecule", "the step X• + H₂ → X–H + H (X is the site's own atom), at the dangling bonds in a stack of HfO₂/SiO₂ on Si₀.₅Ge₀.₅(001)", "X• + H₂ → X–H + H (X is the site's own atom), at the dangling bond that H114 leaves in a stack of HfO₂/SiO₂ on Si(001), and in stacks of the same bonding, by the channel's share of Ge"], "model": "The clean cell has 289 atoms and is 10.9 × 10.9 Å in the plane. It repeats 16 Å of Si₀.₅Ge₀.₅, 6 Å of amorphous SiO₂, 10 Å of amorphous HfO₂ and 6 Å of amorphous SiO₂, with no vacuum. The cell is a periodic stack of 16 Å of Si₀.₅Ge₀.₅(001), at Si's r²SCAN lattice in the plane, and 10 Å of amorphous HfO₂, of about 9.5 g/cm³, with 6 Å of amorphous SiO₂ between them on each side. The alloy is ordered, and its outermost plane on each face is all Si. The channel's two faces have 24 Si–O and 4 Si–H bonds, and 2 Si–Si between their own atoms. The film has just enough oxygen to close every shell. The learned potentials NEP89 and PET-MAD melted the film and cooled it over about 160 ps, with restraints that kept the faces' chosen bonds, the layers and a small dipole, and kept it from crystallising. It was chosen from several such quenches for a clean gap and a weak field in the channel, in r²SCAN, as HfO₂/SiO₂ on Si(001), whose elements were then changed. r²SCAN made and undid 12 defects in it, to let it settle, and relaxed its atoms and its period. A real interface has many local structures, and this is only one model.", "method": "Plane-wave PAW DFT in our DFT code, with waves that fade out about a cutoff of 510 eV and end at 561, the one k-point (¼, ¼, ¼) and 0.01 eV of Gaussian smearing. A model of springs sketched routes for this step, with its possible partners and the sides from which they meet. PET-MAD and another learned potential followed those, and proposed 4 routes. The meta-GGA r²SCAN took a single point at each one's top, and relaxed the ends of each, with all atoms free in a fixed lattice. It ran a climbing-image nudged elastic band of five inner images on 3 of them, and the one with about the lowest top is given, with a preference for the named bonds and for low ends. The screened hybrid HSE06 then relaxed that route's ends and band again. The values in the double range-separated hybrid HISS and the long-range corrected hybrid LC-ωPBE are single points on HSE06's structures. The values in r²SCAN+rVV10 and the GGA RPBE are single points on r²SCAN's structures. The periodic images of each stage's fitted dipole are removed by this study's own model of layered dielectrics. Every functional's start, top and end were solved with a search for lower electronic states. This is one step at one site of one model, and another mechanism can be lower. The energies have no vibrations, tunnelling or temperature.", "known_errors": "Against 10 measured activation energies of H₂'s reaction with dangling bonds and of the H's loss, with zero-point terms, HSE06 was 0.35 eV off on average (16% of their size). That missed our marks, but beat predicting no change between like cases. The others' mean misses were: HISS 0.36 eV (17%), r²SCAN 0.39 eV (18%). At the Si and Ge of a channel, its barriers counted from H₂ in the gas were on average 0.33 eV too low (21%), and its energies to free an H atom 0.48 eV too high (18%). Some of the measured barriers count from H₂ dissolved in the oxide, which could move that first error by 0.1 eV (6%) either way. Those are all in Si, SiGe, SiC or SiO₂, and no other material's, passivant's or step's energy was checked. In 162 cases drawn at random, a wider search from another seed found a top over 0.1 eV lower in r²SCAN for 11, by up to 1.05 eV (65% of its barrier). In 124 cases, VASP's r²SCAN barrier on the same structures differed by 0.01 eV on average (0.9%). A site alone was relaxed once from the clean stack's structure, with no search for lower forms. ", "notes": ["In HSE06 and r²SCAN the H that is given off ends bonded to Hf266, and not as a free atom.", "In r²SCAN another route's end, with the products placed otherwise, lies 0.42 eV under this one's, so the barrier from there is that much higher.", "The two paths differ in whether Hf266–H290 changes, so some of the functionals' spread may come from that.", "In HSE06, HISS, r²SCAN, r²SCAN+rVV10 and RPBE the end has a hole in the stack's own bands, or on atoms further from the site. Its energy then may depend on this thin cell, so no barrier or reaction energy uses it.", "In LC-ωPBE the end has spin or a change of bonds elsewhere in the stack. Its energy then depends on this thin cell, so no barrier or reaction energy uses it."], "conventions": "The reaction energy is the end's less the start's. Each is this route's own local minimum, with the reactants or the products side by side, and their lowest form can lie well under it. Atoms keep their numbers in the clean stack, but for added ones and the site's own H, which follow those, and z runs across the layers. Each near atom is given in one periodic image, so a bond may cross the cell's edge. An IAO charge is an atom's charge in our DFT code's intrinsic atomic orbitals.", "bonds_in_HSE06": {"broken": ["H290–H291"], "formed": ["Si4–H290", "Hf266–H291"]}, "barrier_eV": {"HSE06": 1.0, "HISS": 0.99, "LC-ωPBE": 0.98, "r²SCAN": 0.99, "r²SCAN+rVV10": 1.0, "RPBE": 1.04}, "eV over the neutral dangling bond alone and H₂ in the gas": {"start": {"HSE06": -0.11, "HISS": -0.15, "LC-ωPBE": -0.11, "r²SCAN": -0.18, "r²SCAN+rVV10": -0.28, "RPBE": 0.08}, "top": {"HSE06": 0.89, "HISS": 0.84, "LC-ωPBE": 0.87, "r²SCAN": 0.82, "r²SCAN+rVV10": 0.72, "RPBE": 1.12}}, "eV over the neutral passivated site alone and a free H atom": {"start": {"HSE06": -1.0, "HISS": -0.96, "LC-ωPBE": -0.88, "r²SCAN": -1.19, "r²SCAN+rVV10": -1.28, "RPBE": -1.02}, "top": {"HSE06": -0.01, "HISS": 0.03, "LC-ωPBE": 0.1, "r²SCAN": -0.2, "r²SCAN+rVV10": -0.28, "RPBE": 0.02}}, "reaction_energy_between_the_separated_parts_eV": {"HSE06": 0.89, "HISS": 0.81, "LC-ωPBE": 0.77, "r²SCAN": 1.02, "r²SCAN+rVV10": 1.0, "RPBE": 1.1}, "agreement_of_the_functionals": {"spread_of_the_barrier": "0.06 eV, or 6% of HSE06's barrier"}, "paths": {"HSE06": {"distance_along_it_angstrom": [0.0, 0.76, 1.53, 2.33, 2.94, 3.88, 4.75], "uncorrected_energy_eV": [0.0, 0.06, 0.16, 0.34, 1.0, 0.94, 0.18], "lengths_angstrom": {"Si4–H290": [3.55, 3.1, 2.58, 2.11, 1.53, 1.49, 1.48], "Hf266–H291": [2.56, 2.98, 3.25, 3.36, 3.09, 2.54, 1.87], "H290–H291": [0.75, 0.75, 0.75, 0.77, 1.55, 2.58, 3.04]}}, "r²SCAN": {"distance_along_it_angstrom": [0.0, 0.99, 1.67, 2.9, 3.85, 4.66, 6.07], "uncorrected_energy_eV": [0.0, 0.02, 0.03, 0.11, 0.28, 0.99, 0.0], "lengths_angstrom": {"Si4–H290": [3.58, 4.11, 3.72, 2.88, 2.31, 1.52, 1.48], "Hf266–H290": [2.48, 2.54, 2.52, 3.19, 3.85, 4.44, 4.43], "Hf266–H291": [2.54, 2.49, 2.54, 3.02, 3.19, 2.9, 1.87], "H290–H291": [0.75, 0.75, 0.75, 0.75, 0.76, 1.68, 3.05]}}}, "hydrogen's_vibrations_in_r²SCAN": {"moving_atoms_with_all_others_held": ["H290", "H291"], "harmonic_modes_per_cm": {"start": [241, 260, 324, 406, 740, 4249], "top": ["336i", 262, 342, 655, 692, 1845], "end": [545, 635, 720, 731, 1621, 2178], "H₂ in the gas": [4437]}, "zero_point_energy_to_add_eV": {"barrier": {"H": -0.15, "D": -0.106}, "top_over_H₂_in_the_gas": {"H": -0.04, "D": -0.03}, "reverse_barrier": {"H": -0.163, "D": -0.116}, "reaction_energy": {"H": 0.013, "D": 0.009}}}, "rates": {"about": "Estimates as (kT/h) exp(−barrier/kT), with any zero-point term above, and with no entropy or tunnelling. They are for atoms that already lie as at that end, so the supply of a reactant isn't in them. A barrier under 0.15 eV has none, nor has a path with no top between its ends, or an end that is held or that lies over a dip. The isotope ratio is from the harmonic partition functions of the modes above. An error of 0.1 eV is a factor of 18 at 125 °C, and of 6 at 400 °C.", "forward at 125 °C": {"log10_per_second": {"HSE06": 2.2, "HISS": 2.3, "LC-ωPBE": 2.4, "r²SCAN": 2.3, "r²SCAN+rVV10": 2.2, "RPBE": 1.7}, "spread_in_decades": 0.7, "rate_over_that_with_D_for_every_moving_H": 4.8}, "forward at 400 °C": {"log10_per_second": {"HSE06": 6.8, "HISS": 6.9, "LC-ωPBE": 6.9, "r²SCAN": 6.9, "r²SCAN+rVV10": 6.8, "RPBE": 6.5}, "spread_in_decades": 0.4, "rate_over_that_with_D_for_every_moving_H": 2.8}}, "electrons_in_HSE06": {"gap of Si₀.₅Ge₀.₅, eV": 0.74, "start": {"iao_charges": {"H290": 0.03, "H291": 0.02, "Si4": 0.54}, "hirshfeld_spins": {"Si4": 0.57}, "localised orbitals over the valence edge of Si₀.₅Ge₀.₅": [{"eV": -0.66, "spin": "up", "filling": 1.0, "largest_shares": {"Si4": 0.33, "Si10": 0.07, "Ge15": 0.06}}, {"eV": 1.01, "spin": "down", "filling": 0.0, "largest_shares": {"Si4": 0.36, "Si10": 0.08, "Ge15": 0.06}}]}, "top": {"iao_charges": {"H290": -0.11, "H291": -0.02, "Si4": 0.73}, "hirshfeld_spins": {"H291": 0.67}, "localised orbitals over the valence edge of Si₀.₅Ge₀.₅": [{"eV": 1.01, "spin": "down", "filling": 0.0, "largest_shares": {"H291": 0.49}}]}, "end": {"iao_charges": {"H290": -0.07, "H291": -0.37, "Si4": 0.74}, "hirshfeld_spins": {"Ge31": 0.02, "Ge20": 0.02, "Ge22": 0.02, "Ge19": 0.02}}}, "ends_in_HSE06": {"start": [{"atom": "H290", "bonds_angstrom": {"H291": 0.755}}, {"atom": "H291", "bonds_angstrom": {"H290": 0.755}}, {"atom": "Si4", "bonds_angstrom": {"O110": 1.639, "Si10": 2.334, "Ge15": 2.375}, "bond_angles_degrees": [102.5, 103.6, 112.9]}], "end": [{"atom": "H290", "bonds_angstrom": {"Si4": 1.481}}, {"atom": "H291", "bonds_angstrom": {"Hf266": 1.869}}, {"atom": "Si4", "bonds_angstrom": {"H290": 1.481, "O110": 1.628, "Si10": 2.339, "Ge15": 2.38}, "bond_angles_degrees": [102.8, 103.0, 110.7, 110.8, 113.0, 115.3]}]}, "near_atoms_in_HSE06_angstrom": {"start": {"H291": [0.17, 0.24, -1.16], "H290": [-0.29, -0.02, -0.62], "O155": [-2.05, -1.74, -0.57], "Si4": [-0.36, -0.29, 2.92], "Hf266": [-1.38, -1.37, -2.41], "O152": [0.74, 3.09, 0.1], "O110": [-1.49, -1.4, 2.53], "O192": [1.09, -1.78, -2.67], "O199": [2.81, 1.6, -0.85], "O187": [-2.28, 0.49, -2.72], "Si185": [2.35, 2.78, 0.15], "O134": [2.02, 0.59, -3.07], "O267": [-1.22, 2.65, -2.53], "O115": [2.67, 2.32, 1.66], "Si224": [-2.73, 2.02, -2.42], "O145": [-0.72, -3.38, -2.44], "Si166": [2.28, -0.95, -3.48], "Si211": [2.97, 1.78, -2.48], "Si10": [-1.58, 1.25, 4.19], "Ge15": [1.21, -1.52, 4.22], "Si3": [-2.43, -2.69, 2.92], "O219": [-1.02, -0.85, -4.48], "Ge19": [-2.86, -0.23, 5.57]}, "top, those over 0.1 Å from the start": {"H291": [0.0, 0.0, 0.0], "H290": [0.15, 0.17, 1.53]}, "end, those over 0.1 Å from the start": {"H291": [-0.34, 0.11, -1.37], "H290": [0.21, 0.21, 1.62], "Hf266": [-1.26, -1.25, -2.28], "O187": [-2.43, 0.5, -2.83], "O134": [2.11, 0.61, -3.13]}}, "other_routes_in_r²SCAN": ["Its top lies 0.09 eV over the given one's.", "Its top lies 0.09 eV over the given one's."], "run_times": ["r²SCAN relaxation in our DFT code (289 atoms): 192 s on 16 vCPUs (AMD EPYC).", "r²SCAN single point with a search for lower states in our DFT code, 5 runs (288 to 290 atoms): 224 to 790 s each on 32 vCPUs (AMD EPYC, Intel Xeon).", "sketches of the reaction's routes from a model of springs: 2 s on 2 vCPUs (AMD EPYC).", "searches for saddles and their ends with a learned potential, and not DFT (290 atoms): 28 s on one shared H100.", "r²SCAN single point in our DFT code, 4 runs (290 atoms): 115 to 401 s each on 32 vCPUs (AMD EPYC, Intel Xeon).", "r²SCAN relaxation of a reaction's end in our DFT code, 9 runs (288 to 290 atoms): 220 to 2,480 s each on 32 vCPUs (AMD EPYC, AMD EPYC 9755, Intel Xeon).", "search of the reaction's routes with the learned potential PET-MAD (290 atoms): 679 s on 16 vCPUs (AMD EPYC).", "r²SCAN elastic band in our DFT code, 3 runs (290 atoms): 6,957 to 9,004 s each on 60 vCPUs (Intel Xeon).", "HSE06 relaxation in our DFT code (289 atoms): 46 s on one H200.", "HSE06 single point with a search for lower states in our DFT code (289 atoms): 80 s on one H200.", "HSE06 relaxation of a reaction's end in our DFT code, 2 runs (290 atoms): 2,406 to 4,058 s each on 32 vCPUs (AMD EPYC 9755, Intel Xeon).", "HSE06 elastic band in our DFT code (290 atoms): 1,102 s on one H100.", "HSE06 single point with a search for lower states in our DFT code, 4 runs (288 to 290 atoms): 69 to 115 s each on one H100.", "HSE06 relaxation of a reaction's end in our DFT code (288 atoms): 40 s on one H100.", "HISS single point with a search for lower states in our DFT code, 4 runs (288 to 290 atoms): 85 to 127 s each on one H100.", "HISS single point with a search for lower states in our DFT code (289 atoms): 98 s on one H200.", "RPBE single point with a search for lower states in our DFT code, 5 runs (288 to 290 atoms): 175 to 1,151 s each on 32 vCPUs (AMD EPYC 9755, Intel Xeon).", "r²SCAN+rVV10 single point with a search for lower states in our DFT code, 5 runs (288 to 290 atoms): 162 to 1,147 s each on 32 vCPUs (AMD EPYC, Intel Xeon).", "LC-ωPBE single point with a search for lower states in our DFT code, 5 runs (288 to 290 atoms): 146 to 311 s each on one H100.", "r²SCAN displacements of hydrogen in our DFT code, 3 runs (290 atoms): 752 to 967 s each on 32 vCPUs (AMD EPYC, Intel Xeon)."]}